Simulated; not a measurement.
{"formula": "KRuV2O8", "space_group": "C2/m", "property": "relaxed structure and formation energy", "method": {"name": "r²SCAN", "program": "dft", "known_error": "On oxides and halides in our tests, it missed measured formation enthalpies by 0.07 eV per atom and volumes by 1% on average. Its competing phases and elements may have used any of our builds. Put on one zero, their energies agreed within 0.13 meV per atom in nine of ten, but about one magnetic run in fifty ended in another state."}, "notes": ["A learned potential took the relaxation's first steps, and DFT finished it. No distortion of lower symmetry was looked for, except any that an order of spins or orbitals brings, so the crystal may be unstable against one.", "The hull is built from a list of measured and predicted phases of these elements, in the same method. Most of those were relaxed by a learned potential and then loosely by DFT, which in a few left the potential's cell as it was.", "In our tests the cohesive energies of 22 transition metals missed by 0.4 eV per atom on average, and a compound carries its elements' errors in proportion.", "A label such as O1 counts that element's sites, in the structure's order.", "The formation energy is relative to bcc K, hcp Ru, bcc V and O₂ molecules.", "Our list of phases has no other structure of this formula, so none was compared.", "Its gap is called direct or indirect in the zone of the magnetic cell, which is twice as large as the crystal's primitive cell and folds its bands.", "The calculation leaves out spin–orbit coupling, which is strong on Ru, and can change or remove the moments, and with them the order and any gap.", "r²SCAN can choose the wrong magnetic order, or give one to a crystal that really has none."], "caution": "Some of these results are doubtful; see the notes after them.", "values": {"formation_energy_eV_per_atom": -2.082, "energy_above_hull_meV_per_atom": 15, "cohesive_energy_eV_per_atom": 5.35, "band_gap_eV": 1.06, "gap_is_direct": true, "least_direct_gap_eV": 1.06, "density_g_per_cm3": 3.29, "volume_Å3_per_atom": 15.55, "magnetic_order": "antiferromagnetic", "kind_of_order_is_decided_in_this_method": true, "net_moment_μB_per_formula_unit": 0.0, "dimensions_of_bonding": 3, "is_polar": false, "nearest_neighbours_Å": {"V–O": 1.61, "Ru–O": 1.92, "K–O": 2.8}, "neighbours": {"K": "10 O (4 at 2.80, 2 at 2.89 and 4 at 3.30 Å)", "Ru": "6 O (2 at 1.92 and 4 at 1.93 Å) [RuO₆ octahedron]", "V": "4 O (1 at 1.61, 1 at 1.72 and 2 at 1.76 Å) [VO₄ tetrahedron]", "O1": "1 V at 1.72 Å and 1 Ru at 1.92 Å (V–O–Ru 148°)", "O2": "1 V at 1.61 Å and 3 K (1 at 2.89 and 2 at 3.30 Å)", "O3": "1 V at 1.76 Å, 1 Ru at 1.93 Å (V–O–Ru 137°) and 1 K at 2.80 Å"}, "shortest_distances_of_other_pairs_Å": {"Ru–V": 3.43, "K–V": 3.73, "K–Ru": 3.82, "V–V": 3.97}, "lowest_mixture_of_other_formulas": [{"formula": "K3V5O14", "space_group": "P31m", "share_of_atoms": 0.458, "formation_energy_eV_per_atom": -2.544, "structure_is_from": "the Materials Project"}, {"formula": "Ru2O5", "space_group": "C2/c", "share_of_atoms": 0.292, "formation_energy_eV_per_atom": -1.031, "structure_is_from": "Alexandria"}, {"formula": "KV3O8", "space_group": "P2_1/m", "share_of_atoms": 0.25, "formation_energy_eV_per_atom": -2.523, "structure_is_from": "the Materials Project"}], "energy_above_that_mixture_meV_per_atom": 15}, "structure": {"cell": {"a": 8.744, "b": 5.592, "c": 7.65, "beta": 93.65}, "sites": [["K", "2a", 0, 0, 0], ["Ru", "2c", 0, 0, 0.5], ["V", "4i", 0.3698, 0, 0.7035], ["O", "4i", 0.2177, 0, 0.5489], ["O", "4i", 0.3137, 0, 0.9001], ["O", "8j", 0.0198, 0.2401, 0.3223]], "relaxed_in": "r²SCAN", "before_relaxation": {"source": "a calculated one from the Alexandria database", "space_group": "P-3m1", "cell": {"a": 5.628, "c": 7.369}, "sites": [["K", "1a", 0, 0, 0], ["Ru", "1b", 0, 0, 0.5], ["V", "2d", "1/3", "2/3", 0.2707], ["O", "2d", "1/3", "2/3", 0.0467], ["O", "6i", 0.16, 0.84, 0.3435]]}}, "notes_on_the_results": {"notes": ["The crystal's relaxation began in space group P-3m1 with 12 atoms in the primitive cell, and didn't keep that symmetry.", "Through its 6 O, Ru shares corners with 6 V. Through its 4 O, V shares corners with 3 Ru. That count leaves out K.", "Without a U, the gap in r²SCAN of a compound with moments on an open d shell can be several times too narrow."]}, "run_times": {"relaxation_and_ground_state": ["The learned potential PET-OMat, first guess at the structure, which DFT may not use (12 atoms): 9 s on 4 vCPUs (AMD EPYC).", "r²SCAN single point, 7 runs: from 13 s (12 atoms, 4×4×4 k-mesh, spin-polarised) to 35 s (24 atoms, 50 k-points, spin-polarised, light settings) on 4 vCPUs (Intel Xeon), summing to 2.4 min.", "r²SCAN single point, 9 runs (24 atoms, spin-polarised): from 10 s (72 k-points, light settings) to 34 s (120 k-points) on 16 vCPUs (Intel Xeon), summing to 3.3 min.", "r²SCAN relaxation, 8 runs (spin-polarised): from 10 s (24 atoms, 54 k-points, 2 steps) to 47 s (24 atoms, 48 k-points, 12 steps) on 16 vCPUs (Intel Xeon), summing to 3.5 min.", "r²SCAN single point, 15 runs (spin-polarised): from 18 s (12 atoms, 4×4×4 k-mesh, light settings) to 2.2 min (24 atoms, 32 k-points, light settings) on 4 vCPUs (Intel Xeon), summing to 13 min.", "r²SCAN relaxation, 2 runs (24 atoms, 36 k-points, spin-polarised): 61 s (2 steps) and 65 s (6 steps) on 4 vCPUs (Intel Xeon).", "r²SCAN single point with band energies (24 atoms, 120 k-points, bands at 114 k-points, spin-polarised): 83 s on 16 vCPUs (Intel Xeon).", "r²SCAN single point with band energies (24 atoms, 120 k-points, bands at 37 k-points, spin-polarised): 2.8 min on 4 vCPUs (Intel Xeon).", "Together these used 3.5 vCPU-hours."]}}